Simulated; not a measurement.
{"material": "amorphous SiO₂/largely crystalline HfO₂ with an oxide layer of 75% Ra and 25% Dy", "family": "dipole layers between amorphous silica and largely crystalline hafnia", "design": {"dopant": "Ra", "codopant": "Dy", "share": 25}, "added_cations_1e14_per_cm2": {"Dy": 1.81, "Ra": 5.44}, "method": "Learned potentials made this structure. NEP89 quenched the two films, and PET-MAD relaxed them, and then, with every mass set to 25 u, melted the middle of the stack at 5000 K, held it at 3200 K for 4.5 ps, cooled it to 1400 K in 9 ps and then to 100 K, and relaxed it. r²SCAN in our DFT code at 500 eV (PAW, Γ point, dipole correction) then relaxed it for up to 12 steps, towards 0.12 eV/Å. Atoms tagged 0 stayed where the potentials put them, and those tagged 2 moved as one body. The undoped stacks' and crystalline oxides' values were calculated beforehand in our DFT code, with the same PAW files. A threshold shift is the vacuum step of a blank, which is the same stack with a layer of HfO₂, less this stack's. The learned potential is poor for open 4f shells, so it melted Y in place of Dy, and only the DFT relaxation tells the two apart. There Dy is trivalent, with its 4f electrons held in the core, so their levels are left out of the gap.", "check_against_measurements": "This method missed its check: for six elements, differences between mean shifts were 0.32 V off, where 0.25 was allowed and predicting no change gives 0.44. That supports a large change's direction, and not its size. The other quantities are unchecked. Measured with Dy alone, in other stacks: about −0.25 V from a 1 nm cap, of which an unknown share reached the interface (Van Elshocht et al., Journal of Vacuum Science and Technology B 27, 209, 2009). No measured shift was compared for Ra.", "limits": "There is no silicon channel, gate metal or fixed charge, and the layer was put at the interface by hand. The potentials have no explicit long-range electrostatics. PET-MAD's energies favour large dipoles more than r²SCAN's do, so it probably exaggerates differences between layers. The slab's free faces can set its gap. The melt's height is fixed by an assumed volume for each oxide, which the added thickness mostly repeats.", "note": "This is one small glass. Its step scatters from glass to glass by 0.6 to 1.2 V, depending on the layer, so only the mean of many is a prediction. A state's shares are as our DFT code divides it among the atoms, and another division would give other shares.", "caution": "Some of these results are doubtful; see the notes after them.", "zero_of_the_shifts": "The blank only adds HfO₂ to HfO₂, which should shift nothing, yet its vacuum step lies 0.26 ± 0.05 V from that of the stack with no layer, for an unknown cause. So the zero of these shifts is unsure by about that much, and those from the blank were mostly more negative than the measured ones.", "threshold_shift_of_all_cells_V": {"mean": -1.025, "standard_error": 0.08, "cells": 124, "mean_from_the_stack_with_no_layer": -0.768}, "r2SCAN": {"vacuum_step_hafnia_less_silica_eV": -0.492, "slab_gap_eV": 3.525, "highest_filled_state_shares": {"Si": 0.02, "O": 0.94, "Hf": 0.02, "Ra": 0.02, "Dy": 0.0}, "lowest_empty_state_shares": {"Si": 0.33, "O": 0.58, "Hf": 0.01, "Ra": 0.08, "Dy": 0.0}, "threshold_shift_V": -1.108, "largest_force_left_eV_per_angstrom": 1.079, "dopants": {"Dy": {"effective_coordination_number": 5.25, "oxygen_bond_angstrom": 2.286, "share_of_its_oxygens_on_Si": 0.27, "share_of_its_oxygens_on_Hf": 0.82}, "Ra": {"effective_coordination_number": 6.25, "oxygen_bond_angstrom": 2.796, "share_of_its_oxygens_on_Si": 0.38, "share_of_its_oxygens_on_Hf": 0.69}}, "Si_O_Si_bridges": 43, "oxygens_on_one_Si": 9, "O_O_bonds": 0}, "structure_from_the_learned_potentials": {"cell_angstrom": [10.5, 10.5, 30.0], "elements": "Si Si Si Si O Si O O O O O O O O Si O Si O O O O Si Si O Si O Si Si O Si O Si O O Si O O Si Si O Si O O O Si O Si O O O O O O O O Si O O O Si O O O O O O Si O O O Si O O O O Hf Hf Hf O O Hf O Hf O Hf O O Hf O O Hf Hf O O Hf Hf O O Hf Hf O O O O Hf O O Hf O Hf O O Hf O O O O O O O Hf O O O O Hf Hf O O O O O Hf Hf O O O O O O O O Hf Hf O Ra O O Dy Ra O Ra O O O O Dy Ra Ra Ra O", "tags": "10110101010010101001100110010000001010010001110011011111001011010101111012222222211112211112212111111122111221212121221211121121221112221212222211111111111111111", "positions_angstrom": [[4.286, 1.148, 11.089], [0.029, 0.477, 6.25], [4.385, 7.11, 14.994], [1.395, 1.053, 9.889], [0.359, 4.674, 5.61], [9.385, 2.611, 11.076], [9.82, 3.483, 7.632], [8.53, 1.309, 11.693], [0.684, 6.24, 7.82], [7.794, 9.216, 12.268], [0.181, 1.954, 5.598], [3.672, 9.9, 7.902], [0.135, 7.465, 10.043], [10.15, 7.222, 5.621], [4.463, 3.897, 9.524], [7.643, 7.976, 5.699], [10.343, 6.095, 9.172], [6.54, 6.491, 7.497], [8.519, 3.264, 5.33], [4.8, 10.381, 10.173], [5.453, 4.884, 18.648], [5.299, 6.483, 8.509], [2.772, 0.63, 7.3], [2.31, 8.052, 17.896], [8.236, 10.302, 11.292], [7.267, 3.893, 7.552], [9.726, 9.904, 8.77], [1.873, 4.888, 10.89], [4.418, 3.445, 8.001], [9.18, 8.419, 6.126], [9.658, 9.838, 5.45], [4.358, 3.107, 6.431], [4.987, 6.878, 5.419], [2.139, 1.494, 8.528], [0.706, 3.459, 13.192], [1.559, 10.446, 6.458], [4.998, 5.957, 15.975], [0.732, 6.16, 6.19], [6.57, 6.749, 5.909], [5.14, 7.965, 9.177], [3.713, 6.039, 6.081], [9.44, 8.628, 7.745], [3.912, 6.239, 7.685], [4.788, 2.59, 10.463], [4.078, 9.185, 9.321], [2.882, 6.438, 14.589], [8.556, 4.02, 8.507], [9.779, 0.637, 7.694], [5.327, 7.712, 13.877], [0.824, 4.75, 14.202], [2.232, 6.563, 5.688], [0.244, 2.041, 10.423], [5.424, 5.238, 9.59], [1.028, 8.688, 12.188], [8.44, 3.234, 9.93], [1.537, 7.877, 10.902], [7.074, 5.351, 5.259], [8.817, 5.601, 8.83], [9.749, 3.53, 12.363], [9.993, 3.36, 6.021], [0.436, 4.906, 10.123], [2.591, 1.004, 10.992], [3.708, 4.437, 5.733], [0.577, 10.127, 9.66], [3.584, 1.677, 6.342], [1.85, 3.802, 12.079], [7.146, 3.866, 5.927], [2.98, 4.395, 9.872], [2.742, 8.602, 10.066], [8.435, 9.992, 9.751], [2.094, 5.157, 15.244], [5.812, 2.971, 5.697], [0.503, 5.343, 21.075], [0.623, 6.643, 24.688], [7.627, 6.642, 24.681], [4.126, 0.024, 23.211], [5.875, 2.688, 24.311], [7.626, 0.026, 23.212], [5.876, 4.159, 22.919], [9.378, 6.687, 22.726], [9.375, 2.688, 24.318], [9.004, 3.377, 18.606], [2.93, 9.859, 17.162], [4.853, 8.52, 19.151], [9.434, 9.81, 20.322], [5.877, 6.686, 22.726], [9.376, 4.159, 22.927], [5.832, 4.269, 20.458], [10.053, 7.786, 16.576], [7.802, 5.079, 20.993], [0.692, 6.866, 17.917], [7.626, 5.274, 23.208], [7.622, 3.836, 24.739], [9.597, 5.878, 18.698], [0.626, 5.276, 23.214], [9.728, 9.762, 16.472], [4.615, 2.636, 20.425], [0.076, 8.078, 19.858], [9.311, 6.54, 20.517], [2.262, 4.436, 20.326], [2.643, 2.94, 18.943], [3.911, 0.96, 16.47], [2.372, 1.439, 22.729], [2.375, 9.412, 22.927], [7.903, 1.656, 18.102], [0.872, 2.82, 20.713], [2.379, 0.159, 18.893], [0.624, 0.026, 23.214], [5.878, 1.436, 22.728], [6.788, 8.829, 18.894], [2.372, 6.69, 22.73], [6.289, 0.41, 18.733], [4.126, 5.274, 23.21], [0.877, 2.101, 13.967], [4.127, 6.641, 24.684], [4.043, 8.426, 16.019], [9.375, 9.41, 22.922], [4.126, 3.834, 24.737], [4.022, 0.172, 21.105], [5.876, 9.408, 22.922], [5.85, 1.033, 20.627], [7.571, 10.446, 21.105], [1.196, 10.257, 16.25], [0.625, 1.393, 24.689], [8.673, 9.757, 18.318], [9.32, 3.032, 20.542], [2.376, 2.688, 24.314], [7.184, 2.612, 20.344], [7.624, 9.084, 24.739], [0.622, 9.086, 24.74], [0.775, 10.483, 21.096], [2.308, 5.778, 18.945], [2.334, 1.322, 20.456], [2.374, 7.938, 24.315], [4.126, 9.083, 24.738], [0.626, 3.836, 24.741], [8.894, 9.492, 14.781], [7.626, 1.393, 24.688], [4.054, 5.164, 21.086], [4.125, 1.392, 24.683], [2.376, 4.16, 22.925], [9.375, 1.439, 22.732], [5.876, 7.936, 24.311], [9.375, 7.937, 24.312], [4.656, 0.885, 12.608], [9.668, 7.429, 13.532], [1.132, 5.547, 16.491], [6.686, 7.518, 17.52], [4.382, 6.797, 17.894], [2.717, 8.223, 20.591], [2.118, 6.413, 11.384], [2.299, 0.053, 13.653], [9.408, 1.231, 19.695], [9.046, 1.24, 16.568], [7.999, 8.053, 20.31], [2.968, 3.895, 15.756], [4.37, 2.934, 17.262], [7.67, 5.258, 16.859], [6.257, 10.044, 14.512], [0.757, 2.666, 16.979], [6.54, 2.714, 17.106]]}, "structure_after_r2SCAN": {"cell_angstrom": [10.5, 10.5, 30.0], "elements": "Si Si Si Si O Si O O O O O O O O Si O Si O O O O Si Si O Si O Si Si O Si O Si O O Si O O Si Si O Si O O O Si O Si O O O O O O O O Si O O O Si O O O O O O Si O O O Si O O O O Hf Hf Hf O O Hf O Hf O Hf O O Hf O O Hf Hf O O Hf Hf O O Hf Hf O O O O Hf O O Hf O Hf O O Hf O O O O O O O Hf O O O O Hf Hf O O O O O Hf Hf O O O O O O O O Hf Hf O Ra O O Dy Ra O Ra O O O O Dy Ra Ra Ra O", "tags": "10110101010010101001100110010000001010010001110011011111001011010101111012222222211112211112212111111122111221212121221211121121221112221212222211111111111111111", "positions_angstrom": [[4.228, 1.168, 11.097], [0.029, 0.477, 6.25], [3.48, 7.546, 14.953], [1.373, 1.074, 9.889], [0.359, 4.674, 5.61], [9.349, 2.604, 11.07], [9.82, 3.483, 7.632], [8.522, 1.293, 11.669], [0.684, 6.24, 7.82], [7.655, 9.24, 12.276], [0.181, 1.954, 5.598], [3.672, 9.9, 7.902], [0.119, 7.483, 10.016], [10.15, 7.222, 5.621], [4.451, 3.895, 9.536], [7.643, 7.976, 5.699], [10.348, 6.103, 9.185], [6.54, 6.491, 7.497], [8.519, 3.264, 5.33], [4.732, 10.366, 10.218], [4.785, 5.176, 18.768], [5.299, 6.483, 8.509], [2.772, 0.63, 7.3], [1.719, 8.077, 18.005], [8.164, 10.292, 11.297], [7.267, 3.893, 7.552], [9.726, 9.904, 8.77], [1.845, 4.919, 10.96], [4.418, 3.445, 8.001], [9.18, 8.419, 6.126], [9.658, 9.838, 5.45], [4.358, 3.107, 6.431], [4.987, 6.878, 5.419], [2.139, 1.494, 8.528], [0.548, 3.534, 13.256], [1.559, 10.446, 6.458], [4.445, 6.522, 15.745], [0.732, 6.16, 6.19], [6.57, 6.749, 5.909], [5.114, 7.965, 9.172], [3.713, 6.039, 6.081], [9.44, 8.628, 7.745], [3.912, 6.239, 7.685], [4.792, 2.568, 10.422], [4.03, 9.174, 9.349], [1.997, 6.742, 14.946], [8.556, 4.02, 8.507], [9.779, 0.637, 7.694], [3.944, 8.233, 13.634], [0.49, 4.81, 14.284], [2.232, 6.563, 5.688], [0.22, 2.061, 10.414], [5.429, 5.231, 9.574], [0.914, 8.765, 12.167], [8.407, 3.215, 9.905], [1.475, 7.912, 10.944], [7.074, 5.351, 5.259], [8.817, 5.601, 8.83], [9.651, 3.571, 12.324], [9.993, 3.36, 6.021], [0.455, 4.9, 10.098], [2.545, 1.037, 11.001], [3.708, 4.437, 5.733], [0.58, 10.146, 9.636], [3.584, 1.677, 6.342], [1.748, 3.899, 12.202], [7.146, 3.866, 5.927], [2.998, 4.398, 9.988], [2.686, 8.592, 10.056], [8.458, 9.976, 9.766], [1.436, 5.337, 15.564], [5.812, 2.971, 5.697], [-0.382, 5.33, 21.254], [-0.201, 6.686, 24.86], [6.803, 6.685, 24.853], [3.302, 0.066, 23.382], [5.052, 2.731, 24.483], [6.802, 0.068, 23.384], [5.052, 4.202, 23.09], [8.554, 6.73, 22.897], [8.551, 2.73, 24.489], [8.294, 3.463, 18.855], [2.016, 9.999, 17.256], [4.224, 8.418, 19.452], [8.652, 9.841, 20.48], [5.053, 6.729, 22.897], [8.553, 4.202, 23.099], [5.118, 4.435, 20.55], [9.58, 7.934, 16.722], [6.988, 5.237, 21.172], [-0.007, 6.922, 18.131], [6.802, 5.316, 23.38], [6.798, 3.878, 24.91], [8.777, 6.052, 18.793], [-0.198, 5.318, 23.385], [9.003, 9.836, 16.626], [4.199, 2.764, 19.997], [-0.644, 8.1, 20.041], [8.533, 6.593, 20.644], [1.408, 4.463, 20.554], [1.808, 2.934, 19.295], [2.962, 1.191, 16.838], [1.549, 1.482, 22.9], [1.551, 9.454, 23.099], [7.261, 1.779, 18.264], [0.061, 2.836, 21.061], [1.27, 0.181, 18.99], [-0.2, 0.068, 23.386], [5.054, 1.479, 22.9], [6.059, 8.934, 19.071], [1.548, 6.733, 22.902], [5.63, 0.497, 18.894], [3.302, 5.317, 23.381], [0.694, 2.191, 14.051], [3.304, 6.683, 24.856], [3.257, 8.844, 16.004], [8.551, 9.453, 23.094], [3.303, 3.876, 24.908], [3.212, 0.41, 21.212], [5.053, 9.451, 23.093], [5.126, 1.167, 20.761], [6.759, 10.487, 21.276], [0.424, 10.351, 16.16], [-0.199, 1.436, 24.86], [8.014, 9.799, 18.484], [8.555, 3.084, 20.798], [1.552, 2.73, 24.486], [6.485, 2.734, 20.8], [6.8, 9.127, 24.91], [-0.201, 9.128, 24.911], [-0.067, 10.485, 21.315], [1.458, 5.8, 19.174], [1.383, 1.295, 20.602], [1.551, 7.981, 24.487], [3.302, 9.125, 24.91], [-0.198, 3.879, 24.913], [8.168, 9.391, 14.995], [6.802, 1.436, 24.859], [3.272, 5.045, 21.26], [3.301, 1.434, 24.855], [1.552, 4.203, 23.097], [8.551, 1.482, 22.903], [5.052, 7.979, 24.483], [8.551, 7.98, 24.483], [4.575, 1.016, 12.626], [9.719, 7.581, 13.899], [0.247, 5.574, 16.621], [5.961, 7.789, 17.554], [3.792, 7.0, 17.83], [2.003, 8.261, 20.728], [2.058, 6.451, 11.421], [2.175, 0.094, 13.696], [8.611, 1.284, 19.928], [8.359, 1.332, 16.721], [7.261, 8.138, 20.482], [2.47, 4.32, 16.245], [3.716, 3.011, 17.702], [6.974, 5.407, 16.955], [5.808, 9.976, 14.386], [0.209, 2.649, 16.937], [5.877, 2.88, 17.366]]}, "notes_on_the_results": {"known_limit": "Where our DFT code holds a lanthanide's 4f shell in the core, it uses pslibrary's PAW files with an added f projector. That projector was set by agreement with VASP, so a repeat in VASP isn't wholly independent. "}, "run_times": ["melt and quench of 2 cells with the learned potential PET-MAD, 64 runs (161 atoms): 2,037 to 5,938 s each on 4 vCPUs (AMD EPYC, Intel Xeon).", "r²SCAN relaxation in our DFT code, 127 runs (161 atoms): 320 to 2,757 s each on 16 vCPUs (AMD EPYC, Intel Xeon).", "HSE06 single point in our DFT code, 4 runs (161 atoms): 553 to 1,303 s each on 16 vCPUs (AMD EPYC, Intel Xeon)."]}